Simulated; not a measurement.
{"film": "amorphous SiOCN with 11% H", "gas": "H₂O", "method": "Plane-wave PAW DFT in VASP 6.6.1, at Γ, in fixed periodic cells with one neutral molecule or atom of the gas. The learned potential PET-MAD-S 1.6, with D3, proposed the sites and paths, and chose the optimiser's steps. Any structure here was then relaxed on r²SCAN+rVV10's own forces, with a cutoff of 400 eV and VASP's standard PAW datasets for most non-metals. Those settings also gave the vibrations, and leave multiple bonds such as N₂'s about 1% too long. Energies are single points at those structures, with more accurate datasets and a cutoff of 600 eV, in r²SCAN+rVV10, rev-vdW-DF2, PBE0-D3(BJ) and r²SCAN. The last lacks long-range dispersion, and any of them may prefer another site or path than the first's. Spin is assumed to be absent. Energies have no zero-point or thermal term, unless they say so.", "cells": "The film is modelled by 5 periodic cells, with no surface, which were chosen from 12 for a low energy and a wide gap. Each was built from chosen groups, with no dangling bond, by Wooten, Winer and Weaire's bond switching on our own rough springs, at a chosen 2.25 g/cm³, so its chemistry is assumed, and a deposited film has more defects. The learned potential PET-MAD-S 1.6 then relaxed each, with or without a brief anneal, and kept whichever of 40 or more local disturbances lowered it, and r²SCAN+rVV10 relaxed it to zero stress. This case tried 5 of them, with their atoms relaxed again in VASP.", "check_against_measurements": "This case has no verdict of its own. r²SCAN+rVV10's medians, with zero-point energy, were compared with measurements by marks that were set beforehand. For He, Ne, H₂, O₂, Ar and N₂ in plain, melt-quenched amorphous SiO₂ they're 0.07 eV from silica glass's heats of solution on average, and five bind too strongly. That passes the mark of 0.1 eV, but is 64% of their mean size, so it shows little more than that they're small. SiO₂ of ordinary density that was built by bond switching does the same.", "known_errors": "These are in r²SCAN+rVV10, with percentages of the values' mean size. A case's cells scatter by 0.12 eV (33%) on average, as a standard deviation, so a median of five is itself rough. In cells of 22 films, nearly all of light elements, eight k-points, relaxing at the final settings, or single points in a second code (our DFT code) each moved the value by at most 0.006 eV (under 2%) on average, as did eight copies of the cell with one molecule, in the learned potential. A harder search from another seed found a site more than 0.05 eV lower in 1 of 30 cells, by 0.38 eV (57% of that one).", "film_alone": {"atoms_in_a_cell": {"Si": 40, "O": 40, "N": 18, "C": 10, "H": 14}, "density_g_per_cm3": 2.34, "median_gap_at_Γ_eV": {"r²SCAN+rVV10": 4.68, "rev-vdW-DF2": 4.05, "PBE0-D3(BJ)": 6.46, "r²SCAN": 4.78}}, "definitions": "A cell's energy of solution is that of moving one molecule or atom from the vacuum to the lowest site found in that cell, and is negative where it binds. The gas has to stay whole, with no new covalent bond, though it may bind to a metal's ion, and H₂O, NH₃, HF and H₂ to any cation. The potential relaxed it from dozens of starts in each cell, and r²SCAN+rVV10 from the lowest few of those. A real film also has rare sites that cells so small lack, which could hold the first of a gas more tightly. The gas's vibrations are harmonic, with the film held. One whose force constant is negative or under 0.05 eV/Å² is listed as soft, and is raised to that wherever it's used. The film's strain energy is that of its atoms as they stand, with the gas taken away, minus the relaxed film's. Two of the film's atoms count as bonded up to 0.33 Å beyond their covalent radii's sum, but not a metal to a metal, Si or Ge, nor two cations that only share an edge. A bond is listed as broken or made only if their distance also changes by more than 0.5 Å.", "cells_with_a_value": 5, "doubts": ["Some of these results are doubtful; see the notes after them."], "free_gas_in_r²SCAN+rVV10": {"bonds_Å": [0.964, 0.965], "wavenumbers_per_cm": [1610, 3790, 3910]}, "median_energy_of_solution_eV": {"r²SCAN+rVV10": -0.74, "rev-vdW-DF2": -0.7, "PBE0-D3(BJ)": -0.74, "r²SCAN": -0.57}, "methods_with_dispersion_agree": {"on_the_sign": true, "spread_eV": 0.04, "as_a_percent_of_r²SCAN+rVV10's": 5}, "r²SCAN+rVV10's_median_with_the_gas's_zero-point_energy_eV": -0.65, "by_cell": {"cell 1": {"energy_above_the_free_gas_eV": {"r²SCAN+rVV10": -0.71, "rev-vdW-DF2": -0.67, "PBE0-D3(BJ)": -0.65, "r²SCAN": -0.52}, "r²SCAN+rVV10": {"zero-point_energy_above_the_free_gas's_eV": 0.08, "gas's_wavenumbers_per_cm": [70, 100, 140, 390, 450, 470, 1620, 3670, 3760], "gas's_bonds_Å": [0.97, 0.972], "nearest_contacts_Å": "O···H 2.04, H···O 2.05, H···O 2.11, H···H 2.72, H···H 2.75, O···N 3.01", "gas's_Bader_charge": -0.01, "from_its_centre_to_the_untouched_film's_nearest_atom_Å": 2.18, "film's_largest_move_Å": "H 0.17", "film's_strain_energy_eV": 0.04, "film's_bonds_changed": "none", "gas's_atoms_from_its_centre_Å": "O 0.01 0.02 0.06; H 0.18 0.48 -0.78; H -0.33 -0.86 -0.16", "film's_atoms_within_4_Å_of_that_centre": "H 0.48 1.15 1.70; O 0.88 1.88 -2.11; O -0.86 -2.85 -0.59; N 0.51 2.02 2.25; H 0.82 -1.49 -2.60; H -3.02 -1.05 -0.51; O -2.22 0.51 2.38; H 2.23 2.50 0.56; O 2.90 -1.66 0.96; O -1.98 2.68 1.18; Si -0.45 3.24 1.51; N 2.89 2.14 -0.13; Si -3.13 -0.74 1.98; H 1.21 -1.94 3.02; Si 2.42 2.37 -1.76; O -2.17 -1.98 2.45; O 1.53 -3.55 -0.23; Si 0.42 -3.58 -1.41; C -3.81 -0.93 0.25; H -0.29 -0.02 3.93; C 0.81 -2.54 -2.92; O 0.22 3.97 0.19"}}, "cell 2": {"energy_above_the_free_gas_eV": {"r²SCAN+rVV10": -0.74, "rev-vdW-DF2": -0.7, "PBE0-D3(BJ)": -0.74, "r²SCAN": -0.57}, "r²SCAN+rVV10": {"zero-point_energy_above_the_free_gas's_eV": 0.09, "gas's_wavenumbers_per_cm": [130, 150, 200, 340, 540, 770, 1620, 3280, 3810], "gas's_bonds_Å": [0.967, 0.99], "nearest_contacts_Å": "H···N 1.83, O···H 1.91, O···H 1.99, H···H 2.25, H···Si 2.72, O···N 2.92", "gas's_Bader_charge": -0.01, "from_its_centre_to_the_untouched_film's_nearest_atom_Å": 1.99, "film's_largest_move_Å": "H 0.32", "film's_strain_energy_eV": 0.08, "film's_bonds_changed": "none", "gas's_atoms_from_its_centre_Å": "O 0.02 -0.02 -0.06; H -0.81 0.45 0.05; H 0.44 -0.06 0.84", "film's_atoms_within_4_Å_of_that_centre": "H 1.52 0.33 -1.19; H -0.15 -2.00 0.11; N 1.29 -0.24 2.46; N 2.36 0.30 -1.78; N -0.45 -2.97 -0.01; H 2.15 0.27 2.27; Si 0.20 0.69 3.44; O -1.23 -0.06 3.35; O 3.07 1.87 0.18; N -0.74 -2.31 -2.73; H -1.69 2.25 -2.44; H 2.46 -2.28 -1.63; Si -1.44 -3.16 -1.36; O 0.64 -2.89 2.29; Si 1.58 -1.86 3.05; O -0.94 0.32 -3.83; N -0.03 2.39 3.19"}}, "cell 3": {"energy_above_the_free_gas_eV": {"r²SCAN+rVV10": -0.8, "rev-vdW-DF2": -0.73, "PBE0-D3(BJ)": -0.74, "r²SCAN": -0.6}, "r²SCAN+rVV10": {"zero-point_energy_above_the_free_gas's_eV": 0.1, "gas's_wavenumbers_per_cm": [90, 150, 180, 440, 480, 590, 1610, 3580, 3760], "gas's_bonds_Å": [0.97, 0.977], "nearest_contacts_Å": "H···O 1.85, O···H 2.08, H···H 2.26, H···H 2.27, H···N 2.41, H···O 2.57", "gas's_Bader_charge": -0.02, "from_its_centre_to_the_untouched_film's_nearest_atom_Å": 2.21, "film's_largest_move_Å": "H 0.18", "film's_strain_energy_eV": 0.07, "film's_bonds_changed": "none", "gas's_atoms_from_its_centre_Å": "O 0.00 -0.06 0.03; H -0.79 0.45 -0.25; H 0.76 0.50 -0.19", "film's_atoms_within_4_Å_of_that_centre": "H -0.46 -2.03 0.50; H 1.47 -1.37 -1.26; O -2.42 0.87 -1.01; H 0.94 2.42 0.99; N -0.73 -2.58 1.32; H -2.43 -1.42 -1.14; N 1.10 2.87 0.08; O -1.83 -0.53 2.56; H 0.58 1.92 -2.49; Si -0.75 -1.71 2.75; O 3.27 0.09 -0.59; C 2.21 -2.18 -1.29; O 0.42 -0.78 3.37; H 1.75 -3.03 -0.80; O -3.05 1.42 1.31; O -1.67 3.30 -0.30; O -1.55 0.07 -3.39; Si -2.57 1.08 -2.66; H -0.01 2.08 3.27; Si -3.21 0.20 2.36; Si 3.67 -1.49 -0.43"}}, "cell 4": {"energy_above_the_free_gas_eV": {"r²SCAN+rVV10": -0.81, "rev-vdW-DF2": -0.73, "PBE0-D3(BJ)": -0.77, "r²SCAN": -0.63}, "r²SCAN+rVV10": {"zero-point_energy_above_the_free_gas's_eV": 0.1, "gas's_wavenumbers_per_cm": [100, 160, 200, 470, 560, 600, 1640, 3590, 3660], "gas's_bonds_Å": [0.974, 0.976], "nearest_contacts_Å": "H···O 1.88, O···H 1.91, H···N 2.15, O···H 2.29, H···H 2.40, H···Si 2.82", "gas's_Bader_charge": -0.02, "from_its_centre_to_the_untouched_film's_nearest_atom_Å": 1.97, "film's_largest_move_Å": "H 0.26", "film's_strain_energy_eV": 0.09, "film's_bonds_changed": "none", "gas's_atoms_from_its_centre_Å": "O -0.02 -0.05 0.03; H -0.54 0.76 -0.05; H 0.79 0.10 -0.49", "film's_atoms_within_4_Å_of_that_centre": "H 0.89 -0.59 1.62; H -1.62 -1.50 0.79; O 2.36 0.56 -1.42; N 1.35 -0.76 2.53; N -1.75 2.51 0.29; N -2.50 -1.51 1.31; H -0.93 3.04 0.60; O -1.92 0.75 2.53; O -3.09 -0.39 -1.09; O 0.35 2.07 -2.59; Si 1.88 1.48 -2.69; O 3.48 0.52 0.83; Si -2.64 1.91 1.67; O -1.84 0.94 -3.20; Si -3.73 -0.65 0.42; Si -2.39 -0.80 2.88; Si 1.36 0.67 3.53; Si 3.85 0.33 -0.72; Si -3.15 0.76 -2.25"}}, "cell 5": {"energy_above_the_free_gas_eV": {"r²SCAN+rVV10": -0.64, "rev-vdW-DF2": -0.6, "PBE0-D3(BJ)": -0.61, "r²SCAN": -0.47}, "r²SCAN+rVV10": {"zero-point_energy_above_the_free_gas's_eV": 0.08, "gas's_wavenumbers_per_cm": [90, 100, 180, 240, 370, 540, 1600, 3610, 3830], "gas's_bonds_Å": [0.967, 0.976], "nearest_contacts_Å": "O···H 1.82, H···N 2.15, H···O 2.52, H···O 2.79, O···N 2.84, H···Si 2.92", "gas's_Bader_charge": 0.0, "from_its_centre_to_the_untouched_film's_nearest_atom_Å": 1.89, "film's_largest_move_Å": "H 0.51", "film's_strain_energy_eV": 0.05, "film's_bonds_changed": "none", "gas's_atoms_from_its_centre_Å": "O -0.06 0.02 -0.02; H 0.24 -0.82 0.36; H 0.74 0.56 -0.12", "film's_atoms_within_4_Å_of_that_centre": "H -0.95 1.26 0.97; N -1.29 1.97 1.64; N 1.84 2.37 -0.49; O 2.67 0.19 -1.69; O 2.03 0.67 2.35; O -0.28 2.37 -2.16; Si 0.66 3.37 -1.24; Si -1.50 1.24 3.18; Si 2.60 1.77 -2.01; N 3.56 -0.97 0.59; O -0.15 0.49 3.71; H -2.69 0.55 -2.75; Si 3.52 0.37 1.71; Si -1.44 3.56 1.06"}}}, "notes_on_the_results": {"doubts": ["The gas broke up or bonded to the film in 18 of the learned potential's 832 relaxations to a site. Those runs are left out. Many starts force it into tight places, so that share isn't a likelihood. Such a reaction could hold it more tightly, or carry it through in another form."]}, "run_times": ["r²SCAN+rVV10 relaxation and vibrations of the free gas, in VASP (3 atoms): 507 s on 16 vCPUs (Intel Xeon).", "single points in r²SCAN+rVV10, then rev-vdW-DF2, then r²SCAN, then PBE0-D3(BJ), in VASP, 16 runs (3 to 125 atoms): 158 to 1,813 s each on 16 vCPUs (AMD EPYC, Intel Xeon).", "r²SCAN+rVV10 relaxation of the film alone, in VASP, 6 runs (122 atoms): 182 to 600 s each on 16 vCPUs (AMD EPYC, Intel Xeon).", "the search for sites and paths with the learned potential PET-MAD-S 1.6, 5 runs (125 atoms): 2,113 to 5,277 s each on 16 vCPUs (AMD EPYC, Intel Xeon).", "r²SCAN+rVV10 relaxation of the gas at a site, in VASP, 20 runs (125 atoms): 195 to 577 s each on 16 vCPUs (AMD EPYC, Intel Xeon).", "r²SCAN+rVV10 search for the saddle at a top, in VASP, 29 runs (125 atoms): 377 to 2,344 s each on 16 vCPUs (AMD EPYC, Intel Xeon).", "r²SCAN+rVV10 relaxations from both sides of the highest top, in VASP, 5 runs (125 atoms): 1,185 to 4,197 s each on 16 vCPUs (AMD EPYC, Intel Xeon).", "single points in r²SCAN+rVV10, in VASP, 10 runs (122 atoms): 231 to 418 s each on 16 vCPUs (AMD EPYC, Intel Xeon).", "r²SCAN+rVV10 vibrations of the gas in the held film, in VASP, 10 runs (125 atoms): 899 to 1,712 s each on 16 vCPUs (AMD EPYC, Intel Xeon)."]}